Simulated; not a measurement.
{"formula": "Rb3Ce3MgS8", "space_group": "R-3m", "property": "relaxed structure and formation energy", "method": {"name": "r²SCAN+rVV10", "program": "dft", "known_error": "On compounds with a large volume per atom in our tests, it missed measured formation enthalpies by 0.06 eV per atom and volumes by 1.7% on average. Its competing phases and elements may have used any of our builds. Put on one zero, their energies agreed within 0.13 meV per atom in nine of ten, but about one magnetic run in fifty ended in another state."}, "notes": ["A learned potential took the relaxation's first steps, and DFT finished it. No distortion of lower symmetry was looked for, except any that an order of spins or orbitals brings, so the crystal may be unstable against one.", "The hull is built from a list of measured and predicted phases of these elements, in the same method. Most of those were relaxed by a learned potential and then loosely by DFT, which in a few left the potential's cell as it was.", "The states at the Fermi level are averaged over about 0.1 eV.", "A label such as S1 counts that element's sites, in the structure's order.", "The formation energy is relative to bcc Rb, fcc Ce, hcp Mg and orthorhombic S₈.", "Our list of phases has no other structure of this formula, so none was compared.", "r²SCAN leaves the 4f electron of trivalent Ce at the Fermi level, which can make an insulator a metal. A partly filled 4f shell has several states in r²SCAN, and a calculation can end in one that is up to 0.1 eV per atom above the lowest.", "r²SCAN+rVV10 can give a metal moments that are too large, or that the real one lacks, and can choose the wrong order.", "The moment on Ce is the spin alone, without the orbital moment, which opposes the spin and is usually larger."], "caution": "Some of these results are doubtful; see the notes after them.", "structure": {"cell": {"a": 8.104, "c": 23.044}, "sites": [["Rb", "9d", 0.5, 0, 0.5], ["Ce", "9e", 0.5, 0, 0], ["Mg", "3a", 0, 0, 0], ["S", "6c", 0, 0, 0.2674], ["S", "18h", 0.1638, 0.8362, 0.0616]], "relaxed_in": "r²SCAN+rVV10", "before_relaxation": {"source": "a calculated one from the Alexandria database", "space_group": "R-3m", "cell": {"a": 8.176, "c": 23.265}, "sites": [["Rb", "9d", 0.5, 0, 0.5], ["Ce", "9e", 0.5, 0, 0], ["Mg", "3a", 0, 0, 0], ["S", "6c", 0, 0, 0.2683], ["S", "18h", 0.1642, 0.8358, 0.0607]]}}, "values": {"formation_energy_eV_per_atom": -1.891, "energy_above_hull_meV_per_atom": 57, "cohesive_energy_eV_per_atom": 4.69, "band_gap_eV": 0.0, "states_at_fermi_level_per_eV_per_atom": 0.91, "unenhanced_sommerfeld_coefficient_mJ_per_K2_per_mol_of_atoms": 2.15, "density_g_per_cm3": 3.64, "volume_Å3_per_atom": 29.12, "magnetic_order": "ferromagnetic", "kind_of_order_is_decided_in_this_method": false, "net_moment_μB_per_formula_unit": 1.0, "dimensions_of_bonding": 3, "is_polar": false, "nearest_neighbours_Å": {"Mg–S": 2.7, "Ce–S": 2.75, "Rb–S": 3.3}, "neighbours": {"Rb": "6 S (2 at 3.30 and 4 at 3.35 Å)", "Ce": "6 S (4 at 2.75 and 2 at 2.79 Å) [CeS₆ octahedron, angles 83 to 97°]", "Mg": "6 S at 2.70 Å [MgS₆ octahedron, angles 85 to 95°]", "S1": "3 Ce at 2.79 Å and 3 Rb at 3.30 Å", "S2": "1 Mg at 2.70 Å, 2 Ce at 2.75 Å and 2 Rb at 3.35 Å"}, "lowest_mixture_of_other_formulas": [{"formula": "RbCeS2", "space_group": "R-3m", "share_of_atoms": 0.533, "formation_energy_eV_per_atom": -2.128, "structure_is_from": "the Materials Project"}, {"formula": "RbCe2S6", "space_group": "Immm", "share_of_atoms": 0.2, "formation_energy_eV_per_atom": -1.725, "structure_is_by_analogy": true}, {"formula": "MgS", "space_group": "Fm-3m", "share_of_atoms": 0.133, "formation_energy_eV_per_atom": -1.699, "structure_is_from": "the Materials Project"}, {"formula": "Rb2CeS3", "space_group": "C2/m", "share_of_atoms": 0.133, "formation_energy_eV_per_atom": -1.811, "structure_is_from": "Alexandria"}], "energy_above_that_mixture_meV_per_atom": 57}, "notes_on_the_results": {"notes": ["Through its 6 S, Ce shares edges with 4 Ce and 2 Mg. Through its 6 S, Mg shares edges with 6 Ce. That count leaves out Rb.", "The magnetic order is undecided, since the lowest states are too close to rank with confidence.", "Any gap is under 0.05 eV. Its Fermi level lies less than 0.1 eV above a gap of about 1.1 eV, with 1 electron between them for every 15 atoms, and less than 0.1 eV below a gap of about 0.4 eV, with 2 holes between them for every 15 atoms."]}, "run_times": {"relaxation_and_ground_state": ["The learned potential PET-MAD, first guess at the structure, which DFT may not use (15 atoms): 7 s on 4 vCPUs (AMD EPYC).", "r²SCAN+rVV10 single point, 2 runs (15 atoms): 12 s (100 k-points, light settings) and 17 s (25 k-points, spin-polarised) on 4 vCPUs (Intel Xeon).", "r²SCAN+rVV10 single point, 7 runs (spin-polarised): from 10 s (15 atoms, 100 k-points, light settings) to 50 s (30 atoms, 108 k-points) on 16 vCPUs (Intel Xeon), summing to 2.7 min.", "r²SCAN+rVV10 relaxation (15 atoms, 108 k-points, spin-polarised, 5 steps): 15 s on 16 vCPUs (AMD EPYC).", "r²SCAN+rVV10 single point with band energies, 2 runs (15 atoms, 6×6×6 k-mesh, spin-polarised): 27 s (bands at 15 k-points) and 28 s (bands at 66 k-points) on 16 vCPUs (Intel Xeon).", "Together these used 64 vCPU-minutes."]}}